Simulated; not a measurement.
{"formula": "Cu2(PO4)(OH)", "space_group": "P2_1/c", "property": "lattice thermal conductivity", "of": {"temperature_K": 600}, "method": {"name": "the phonons' Boltzmann equation with three-phonon, four-phonon and isotope scattering but none by spins, and wave-like tunnelling between branches, on forces from r²SCAN", "program": "The DFT code, phono3py 4.13 and FourPhonon 1.3, with our own scripts for the force constants", "known_error": "In our tests near 300 K, some in PBEsol, crystals that were too anharmonic for this method or had imaginary modes came out at 0.3 to 4 times the measured value."}, "notes": ["The forces are those of the antiferromagnetic state that was calculated, at 0 K. Heat that the spins carry is left out, and so is their scattering of phonons. That scattering would lower the lattice's part, above all where the spins are disordered. In our test at 300 K, MnF₂, MnO and MnTe, and NiO and Fe₂O₃ with a U, came out at 0.7 to 1.4 times their measured conductivities, but Cr₂O₃ at 3.4 times.", "An element's sites are numbered in the order in which the structure lists them.", "Wavevectors q are in the reciprocal axes of the conventional cell.", "The remaining notes are on the crystal's structure and ground state.", "r²SCAN can choose the wrong magnetic order, or give one to a crystal that really has none."], "caution": "Some of these results are doubtful; see the notes after them.", "structure": {"cell": {"a": 5.872, "b": 8.4, "c": 9.971, "beta": 126.35}, "sites": [["Cu", "4e", 0.1567, 0.1247, 0.1382], ["Cu", "4e", 0.2511, 0.0014, 0.5011], ["H", "4e", 0.4357, 0.2097, 0.4225], ["P", "4e", 0.2244, 0.7491, 0.2321], ["O", "4e", 0.0575, 0.6148, 0.6022], ["O", "4e", 0.1309, 0.5896, 0.1315], ["O", "4e", 0.1537, 0.7521, 0.8563], ["O", "4e", 0.3753, 0.103, 0.3761], ["O", "4e", 0.4573, 0.2261, 0.6775]], "relaxed_in": "r²SCAN", "starting_structure": "a measured one from the Crystallography Open Database"}, "values": {"conductivity_W_per_m_K": null}, "ground_state": {"method": "r²SCAN", "program": "dft", "energy_above_hull_meV_per_atom": 3, "magnetic_order": "antiferromagnetic"}, "notes_on_the_results": {"notes": ["The conductivity isn't settled, since the calculation gives its phonons a mean width of 18.3% of their frequencies, counting none as over 100%, which is too wide for the method, whose limit is 8%. That width may be the method's error, since the crystal has stiff bonds, with phonons up to 3622 cm⁻¹, and where such bonds swing, as in a molecular ion, this method can overstate four-phonon scattering. Without four-phonon scattering, whose calculated rates are unsure once they are so high, the mean width would be 7.8%. The fitted force constants give no imaginary phonon.", "The solution itself came to 1.08 W/(m K), as a mean over directions. That and the figures below may be far off, and count as no values. In our tests, crystals that were too anharmonic mostly came out at 0.4 to 0.9 times their measured conductivities, but CuI at 4 times. The force constants were fitted to the forces in 36 randomly displaced supercells, with Born charges found by perturbation theory with PBEsol+U, on the crystal as relaxed in that, with a U of 7 eV on Cu.", "By direction, the solution came to 0.96 W/(m K) along a, 1.09 along b and 1.04 along c, and its principal values are 0.94, 1.09 and 1.21. The lowest lies 17° from a.", "The heat capacity is 3.18 MJ/(m³ K). In displacements as large as classical thermal motion's, the cubic forces are 23% of the harmonic ones. The strongest bonds set that figure, which says little of a loosely held atom. Over all the modes, most of which carry little heat, the phonons' widths are on average 18.3% of their frequencies, and would be 7.8% without four-phonon scattering. Four-phonon collisions make 38% of the scattering of those that carry the heat.", "Half of the heat is carried by phonons below 81 cm⁻¹, and nine tenths below 497, in a spectrum that reaches 3622 and whose widest gap runs from 1120 to 3613. Half is carried by free paths of over 0.53 nm, in modes that hold 1.8% of the heat capacity. Half is carried by phonons that are faster than 1.9 km/s, and half by those that live longer than 0.31 ps. These medians follow whichever modes still carry the heat, so more scattering can raise them.", "By frequency, in steps of 200 cm⁻¹ from zero, the shares of the heat are 72, 15, 5, 1, 1 and 6%. By branch, counted from the lowest at each wavevector, the first 6 carry 20, 20, 6, 2, 1 and 2%, and the other 102 together 49%.", "These are the 8 modes with the largest shares of the heat on this mesh of 175 wavevectors, each with its number of equivalent wavevectors, its frequency, speed and lifetime, and their joint share: branch 2 at q = (1/7, 0, −3/35), ×2, 27 cm⁻¹, 3.1 km/s, 7.2 ps, 6.5%; branch 1 at q = (0, 0, 1/5), ×2, 24 cm⁻¹, 2.6 km/s, 6.5 ps, 4.0%; branch 2 at q = (0, 1/5, 1/5), ×4, 32 cm⁻¹, 2.8 km/s, 2.5 ps, 3.1%; branch 1 at q = (1/7, 1/5, −3/35), ×4, 29 cm⁻¹, 2.5 km/s, 2.8 ps, 2.8%; branch 2 at q = (0, 1/5, 0), ×2, 28 cm⁻¹, 3.5 km/s, 2.4 ps, 2.7%; branch 1 at q = (1/7, 0, −3/35), ×2, 19 cm⁻¹, 2.5 km/s, 4.3 ps, 2.5%; branch 1 at q = (0, 1/5, 1/5), ×4, 28 cm⁻¹, 2.1 km/s, 2.4 ps, 1.7%; branch 2 at q = (1/7, 1/5, −3/35), ×4, 38 cm⁻¹, 2.9 km/s, 1.3 ps, 1.7%. The modes nearest Γ also stand for the longer waves that the mesh misses, so their shares, and those of the lowest frequencies, depend on the mesh. The four-phonon rates are sampled at random, so the lifetime and share of a mode that is scattered mostly that way can be far off.", "It would be 21% higher without four-phonon scattering, the same with one isotope of each element, and the same by relaxation times, which treat every collision as resisting the flow. Tunnelling between modes gives 78% of it, or 0.85 W/(m K), which is left out of the shares of the heat above. Our own correction for the longest sound waves, which phono3py's mesh samples poorly, gives 3% of the conductivity. In grains of 100 nm, whose walls scatter every phonon, it is 1.07 W/(m K), or 99% as much. That includes 0.85 W/(m K) of tunnelling, which was calculated again with the walls' scattering added to the modes' widths. Of the heat in those grains, tunnelling aside, half is carried below 90 cm⁻¹ and nine tenths below 525, and the lowest three branches carry 43%. With tunnelling, the conductivity within such a grain is 0.95 W/(m K) along a, 1.09 along b and 1.03 along c. Tunnelling isn't calculated again for the mean values without four-phonon scattering and with one isotope of each element, but is held at 0.85 W/(m K).", "By the fitted force constants, the lowest optical mode at Γ is 63 cm⁻¹, moving the atoms mostly along a, with 55% of its kinetic energy on Cu (32% on Cu2 and 23% on Cu1) and 37% on O (16% on O3); and the lowest mode of the waves that double the cell, at q = (0, 1/2, 0), is 37 cm⁻¹, moving the atoms mostly along a, with 58% of its kinetic energy on Cu (32% on Cu1 and 26% on Cu2), 30% on O and 11% on P. Under 40 cm⁻¹ the fit can be off by tens of cm⁻¹, and can hide a weak instability. A mode can be low because its atoms are heavy, so these shares needn't show which atom is held most loosely.", "At 600 K its phonons are strongly damped. Heat then also shifts their frequencies, which is left out, and can change the value by a third or more. The widths and the four-phonon share may be too high, and the conductivity too low, since the crystal has stiff bonds, with phonons up to 3622 cm⁻¹, and where such bonds swing, as in a molecular ion, this method can overstate four-phonon scattering. Hydrogen's zero-point motion is large, and its effect on the force constants is left out. In our test, r²SCAN gave LiH 1.5 times its measured conductivity, and NaH 3 times a pressed pellet's.", "A separate calculation of its harmonic spectrum, by frozen waves, found no imaginary mode at its own wavevectors.", "The remaining notes are on the crystal's structure and ground state.", "Without a U, the gap in r²SCAN of a compound with moments on an open d shell can be several times too narrow."]}, "run_times": {"this_property": ["Drawing of randomly displaced supercells: 13 s on 4 vCPUs (AMD EPYC).", "r²SCAN single point, 40 runs (spin-polarised): from 85 s (288 atoms, 2 k-points) to 9.7 min (360 atoms, 2×2×2 k-mesh) on 16 vCPUs, summing to 2.8 h.", "PBEsol+U single point, 3 runs (72 atoms, spin-polarised): from 27 s (18 k-points) to 69 s (60 k-points) on 16 vCPUs (Intel Xeon), summing to 2.2 min.", "PBEsol+U search for the lowest filling of the orbitals (72 atoms, 6 k-points, spin-polarised, light settings): 82 s on 16 vCPUs (Intel Xeon).", "PBEsol+U relaxation (72 atoms, 18 k-points, spin-polarised, 7 steps): 2.2 min on 16 vCPUs (Intel Xeon).", "PBEsol+U single point with band energies, 2 runs (72 atoms, 60 k-points, spin-polarised): 2.6 min (bands at 59 k-points) and 2.8 min (bands at 15 k-points) on 16 vCPUs (Intel Xeon).", "PBEsol+U DFPT permittivity and Born charges with their ground state (72 atoms, 24 k-points, further k-points of its own for the field's response, spin-polarised): 8.6 min on 16 vCPUs (Intel Xeon).", "phono3py and FourPhonon, phonon Boltzmann transport with three-phonon scattering and randomly sampled four-phonon processes, after a fit of force constants to given forces (36 atoms, 175 three-phonon q-points): 14 min on 16 vCPUs (Intel Xeon).", "Together these used 54 vCPU-hours."]}}